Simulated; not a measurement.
{"formula": "V4GaSiC2", "space_group": "P-6m2", "property": "relaxed structure and formation energy", "method": {"name": "r²SCAN", "program": "dft", "known_error": "On alloys and other crystals with few anions or none in our tests, it missed measured formation enthalpies by 0.05 eV per atom and volumes by 1.5% on average. Its competing phases and elements may have used any of our builds. Put on one zero, their energies agreed within 0.13 meV per atom in nine of ten, but about one magnetic run in fifty ended in another state."}, "notes": ["A learned potential took the relaxation's first steps, and DFT finished it. No distortion of lower symmetry was looked for, except any that an order of spins or orbitals brings, so the crystal may be unstable against one.", "The hull is built from a list of measured and predicted phases of these elements, in the same method. Most of those were relaxed by a learned potential and then loosely by DFT, which in a few left the potential's cell as it was.", "In our tests the cohesive energies of 22 transition metals missed by 0.4 eV per atom on average, and a compound carries its elements' errors in proportion.", "The states at the Fermi level are averaged over about 0.1 eV.", "A label such as V1 counts that element's sites, in the structure's order.", "Our list of phases has no other structure of this formula, so none was compared."], "structure": {"cell": {"a": 2.93, "c": 12.349}, "sites": [["V", "2g", 0, 0, 0.3472], ["V", "2h", "1/3", "2/3", 0.1685], ["Ga", "1a", 0, 0, 0], ["Si", "1d", "1/3", "2/3", 0.5], ["C", "2i", "2/3", "1/3", 0.2561]], "relaxed_in": "r²SCAN", "before_relaxation": {"source": "a calculated one, made by putting other elements into a structure from the Materials Project or the Crystallography Open Database and relaxing it with the learned potential PET-OMat", "space_group": "P-6m2", "cell": {"a": 2.94, "c": 12.47}, "sites": [["V", "2g", 0, 0, 0.3468], ["V", "2h", "1/3", "2/3", 0.1686], ["Ga", "1a", 0, 0, 0], ["Si", "1d", "1/3", "2/3", 0.5], ["C", "2i", "2/3", "1/3", 0.256]]}}, "values": {"formation_energy_eV_per_atom": -0.585, "energy_above_hull_meV_per_atom": 22, "cohesive_energy_eV_per_atom": 5.76, "band_gap_eV": 0.0, "states_at_fermi_level_per_eV_per_atom": 0.41, "unenhanced_sommerfeld_coefficient_mJ_per_K2_per_mol_of_atoms": 0.98, "density_g_per_cm3": 5.89, "volume_Å3_per_atom": 11.48, "magnetic_order": "none", "dimensions_of_bonding": 3, "is_polar": false, "nearest_neighbours_Å": {"V–C": 2.01, "V–Si": 2.53, "V–Ga": 2.68}, "neighbours": {"V1": "3 C at 2.03 Å, 3 Si at 2.53 Å and 9 V (3 at 2.78 and 6 at 2.93 Å)", "V2": "3 C at 2.01 Å, 3 Ga at 2.68 Å and 9 V (3 at 2.78 and 6 at 2.93 Å)", "Ga": "6 V at 2.68 Å and 6 Ga at 2.93 Å [anticuboctahedron]", "Si": "6 V at 2.53 Å and 6 Si at 2.93 Å [distorted anticuboctahedron]", "C": "6 V (3 at 2.01 and 3 at 2.03 Å) [CV₆ octahedron, angles 87 to 94°]"}, "lowest_mixture_of_other_formulas": [{"formula": "V3GaC2", "space_group": "P6_3/mmc", "share_of_atoms": 0.5, "formation_energy_eV_per_atom": -0.602, "structure_is_from": "OQMD"}, {"formula": "V10Si6C", "space_group": "P-31m", "share_of_atoms": 0.283, "formation_energy_eV_per_atom": -0.683, "structure_is_by_analogy": true}, {"formula": "V2GaC", "space_group": "P6_3/mmc", "share_of_atoms": 0.167, "formation_energy_eV_per_atom": -0.586, "structure_is_from": "the Materials Project"}, {"formula": "SiC", "space_group": "P6_3mc", "share_of_atoms": 0.05, "formation_energy_eV_per_atom": -0.3, "structure_is_from": "the Materials Project"}], "energy_above_that_mixture_meV_per_atom": 22}, "notes_on_the_results": {"notes": ["Through its 3 C, each V shares edges with 3 V, and corners with 9 V (V–C–V 92 to 179°). That count leaves out Ga and Si.", "The formation energy is relative to bcc V, α-Ga, diamond Si and graphite.", "No lower state came from starting with parallel or opposed spins."]}, "run_times": {"relaxation_and_ground_state": ["The learned potential PET-OMat, first guess at the structure, which DFT may not use (8 atoms): 9 s on 4 vCPUs (AMD EPYC).", "r²SCAN single point, 10 runs (8 atoms): from 7 s (432 k-points, light settings) to 16 s (1,156 k-points) on 4 vCPUs (AMD EPYC), summing to 2.0 min.", "r²SCAN single point, 2 runs (16 atoms, spin-polarised, light settings): 12 s (216 k-points) and 14 s (288 k-points) on 16 vCPUs (AMD EPYC).", "r²SCAN relaxation (8 atoms, 507 k-points, 6 steps): 15 s on 4 vCPUs (AMD EPYC).", "r²SCAN single point with band energies (8 atoms, 676 k-points, bands at 216 k-points): 23 s on 4 vCPUs (AMD EPYC).", "Together these used 18 vCPU-minutes."]}}